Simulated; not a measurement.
{"series": "Core levels after adsorption of compounds of Ti on Si(100)-(2×1), with one OH and one H on each dimer, and every OH on the same side of the row", "what_changes": "the ligands", "about": "These values are gathered from the members' own records, and the series may have further members that aren't given here. A pair of members is compared in the methods that have both. The methods disagree on it if two put it in opposite orders, each by more than any stated margin, and it's otherwise too close to tell if one is within that margin. Signs are counted likewise. A percentage is null where the mean size is within the margin. Agreement between methods doesn't show that they're right.", "quantities": [{"quantity": "Ti 2p3/2 binding energy from the clean face's vacuum level, in eV", "methods_and_checks": ["Plane-wave PAW DFT in VASP 6.6.1, as the difference of total energies with and without a core hole, corrected on a surface for the hole's periodic images. Each functional takes the same structure, which r²SCAN+rVV10 in our DFT code relaxed, mostly from a learned potential's proposal. Each element's binding energies are tied to one measured line, so the functionals' agreement on their size shows little, and it's their changes between members that test them. The runs have a frozen core, and on our test molecules r²SCAN's 2p shifts of Al, Si, P and S were on average 6 to 7% larger than all-electron PySCF's, by up to 0.6 eV, and some metals' were off by as large a share or more. A small shift whose initial- and final-state parts nearly cancel can be off by a larger one. A member with unlike atoms of an element gives the sort that its note names. Unless the quantity names an element, that atom can be of another element from one member to the next, as the one that binds comes first. Outside metals each face has its own zero, its vacuum level, so a change of binding energy between faces includes that of their potentials, and spectra wouldn't show it as it stands. Members can differ in their site and coverage, and their own records have the known errors."], "members": [{"member": "TiBr4", "note": "2p3/2 of Ti in TiBr4, bonded to 4 Br, and to O of the surface; its own record has a doubt; its sort is unchecked against measurements. Its energy was slow to settle, probably as electrons drifted into a level that the hole pulls down, so every functional's value may include some or all of that transfer.", "r²SCAN": 461.34, "HSE06": 461.52, "PBEsol": 461.04}, {"member": "TiI4", "note": "Its energy was slow to settle, probably as electrons drifted into a level that the hole pulls down, so every functional's value may include some or all of that transfer.", "r²SCAN": 460.91, "HSE06": 461.06, "PBEsol": 460.61}, {"member": "Ti(OMe)4", "note": "2p3/2 of Ti in Ti(OMe)4, bonded to 4 O, and to O of the surface; its own record has a doubt; its sort is unchecked against measurements. Its energy was slow to settle, probably as electrons drifted into a level that the hole pulls down, so every functional's value may include some or all of that transfer. Its values, but for PBEsol's, are from a second start, which stops sooner, with less transfer of electrons, and where a transfer is real the first may be the better.", "HSE06": 462.0, "PBEsol": 461.45}]}, {"quantity": "shift of the named atom's line from the free molecule's, in eV", "methods_and_checks": ["Plane-wave PAW DFT in VASP 6.6.1, as the difference of total energies with and without a core hole, corrected on a surface for the hole's periodic images. Each functional takes the same structure, which r²SCAN+rVV10 in our DFT code relaxed, mostly from a learned potential's proposal. Each element's binding energies are tied to one measured line, so the functionals' agreement on their size shows little, and it's their changes between members that test them. The runs have a frozen core, and on our test molecules r²SCAN's 2p shifts of Al, Si, P and S were on average 6 to 7% larger than all-electron PySCF's, by up to 0.6 eV, and some metals' were off by as large a share or more. A small shift whose initial- and final-state parts nearly cancel can be off by a larger one. A member with unlike atoms of an element gives the sort that its note names. Unless the quantity names an element, that atom can be of another element from one member to the next, as the one that binds comes first. Outside metals each face has its own zero, its vacuum level, so a change of binding energy between faces includes that of their potentials, and spectra wouldn't show it as it stands. Members can differ in their site and coverage, and their own records have the known errors."], "members": [{"member": "TiBr4", "note": "2p3/2 of Ti in TiBr4, bonded to 4 Br, and to O of the surface; counted from free TiBr4's Ti bonded to 4 Br; its own record has a doubt; its sort is unchecked against measurements. Its energy was slow to settle, probably as electrons drifted into a level that the hole pulls down, so every functional's value may include some or all of that transfer.", "r²SCAN": -2.8, "HSE06": -2.57, "PBEsol": -2.72}, {"member": "TiI4", "note": "Its energy was slow to settle, probably as electrons drifted into a level that the hole pulls down, so every functional's value may include some or all of that transfer.", "r²SCAN": -2.23, "HSE06": -2.02, "PBEsol": -2.21}, {"member": "Ti(OMe)4", "note": "2p3/2 of Ti in Ti(OMe)4, bonded to 4 O, and to O of the surface; counted from free Ti(OMe)4's Ti bonded to 4 O; its own record has a doubt; its sort is unchecked against measurements. Its energy was slow to settle, probably as electrons drifted into a level that the hole pulls down, so every functional's value may include some or all of that transfer. Its values, but for PBEsol's, are from a second start, which stops sooner, with less transfer of electrons, and where a transfer is real the first may be the better.", "HSE06": -0.82, "PBEsol": -0.86}]}]}